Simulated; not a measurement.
{"formula": "TlGaSe2", "space_group": "C2/c", "property": "the gap and the moments in a hybrid functional", "method": {"name": "a hybrid functional, starting from the crystal as relaxed in r²SCAN+rVV10", "program": "dft", "settings": {"hybrid": "r2SCAN0"}, "run_in": "r²SCAN0", "as_run": ["The DFT code calculated the crystal as relaxed in r²SCAN+rVV10, with no atom moved, in r²SCAN0, which has 25% exact exchange at every range, with the rest of exchange and correlation from r²SCAN."], "in_general": "Bands and any moments are made self-consistent in the hybrid from the ground state's magnetic order, with atoms held and without spin–orbit coupling. The less a crystal screens, the more exact exchange it needs. In our tests against 125 nonmagnetic solids' measured gaps, HSE06 was mostly nearer where PBE0 gave under 5 eV, which averaged 0.5 too wide. PBE0 was nearer above. Beyond 6.5 eV both fell short. The DFT code gives the levels and the moments, and our own scripts find the band edges among them.", "caveats": ["Spin–orbit coupling, which is left out, may narrow this gap. In our tests on 202 insulators with thallium, pooled over methods from PBE and r²SCAN to hybrids and G₀W₀, it took 0.15 eV off the gap in the median, and up to 1.0."]}, "notes": ["The DFT code calculated the crystal as relaxed in r²SCAN+rVV10, with no atom moved, in r²SCAN0, which has 25% exact exchange at every range, with the rest of exchange and correlation from r²SCAN."], "structure": {"cell": {"a": 10.753, "b": 10.746, "c": 15.628, "beta": 100.84}, "sites": [["Tl", "8f", 0.0471, 0.2002, 0.391], ["Tl", "8f", 0.2165, 0.4426, 0.119], ["Ga", "8f", 0.0999, 0.1839, 0.6622], ["Ga", "8f", 0.1475, 0.4311, 0.8405], ["Se", "4e", 0, 0.4337, 0.25], ["Se", "4e", 0, 0.9546, 0.25], ["Se", "8f", 0.0499, 0.306, 0.9361], ["Se", "8f", 0.2045, 0.0632, 0.5667], ["Se", "8f", 0.2391, 0.1936, 0.2469]], "relaxed_in": "r²SCAN+rVV10", "starting_structure": "a measured one from the Crystallography Open Database"}, "values": {"band_gap_by_r²SCAN0_in_eV": 2.68}, "notes_on_the_results": {"notes": ["Band gap (r²SCAN0): 2.68 eV, indirect, from Γ to a point near k = (0, 0.24, 0). At their nearest, the two edges' k-points lie 0.14 Å⁻¹ apart. The least direct gap is 2.78 eV, at a point near k = (0, 0.13, 0). Spin–orbit coupling, which is left out, may narrow this gap. In our tests on 202 insulators with thallium, pooled over methods from PBE and r²SCAN to hybrids and G₀W₀, it took 0.15 eV off the gap in the median, and up to 1.0. r²SCAN+rVV10's own gap is 1.52 eV, and its least direct gap is 1.61 eV. Here k is in the reciprocal axes of the conventional cell."]}, "run_times": {"this_calculation": ["r²SCAN0 single point with band energies (32 atoms, 12 k-points, bands at 5 k-points): 1.7 min on 32 vCPUs (AMD EPYC)."]}}